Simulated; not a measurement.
{"formula": "BaCdSiSe4", "space_group": "Ama2", "property": "spin–orbit splittings at the band edges", "method": {"name": "r²SCAN with spin–orbit coupling", "program": "dft", "known_error": "In our tests on 11 semiconductors with no atom heavier than tellurium, r²SCAN's split-off energies were typically 5% under the measured ones (in Carrier and Wei, arXiv:cond-mat/0403409), while its gaps are usually too narrow, and its spin splittings have had only one test against measurement (Sakano et al., arXiv:1205.3005)."}, "notes": ["The bands, and so the gap, were made self-consistent with spin–orbit coupling, with no atom moved.", "Coordinates of k are in the reciprocal axes of the conventional cell.", "The remaining notes are on the crystal's structure and ground state.", "The gap in r²SCAN+rVV10 is typically 20 to 30% too narrow, by our tests."], "structure": {"cell": {"a": 11.211, "b": 10.898, "c": 6.676}, "sites": [["Ba", "4a", 0, 0, 0], ["Cd", "4b", 0.25, 0.1662, 0.4265], ["Si", "4b", 0.25, 0.2824, 0.9833], ["Se", "4b", 0.25, 0.1043, 0.7986], ["Se", "4b", 0.25, 0.4359, 0.7568], ["Se", "8c", 0.0862, 0.2745, 0.1873]], "relaxed_in": "r²SCAN+rVV10", "starting_structure": "a calculated one, made by putting other elements into a structure from the Materials Project or the Crystallography Open Database and relaxing it with the learned potential PET-OMat"}, "values": {"r²SCAN_gap_without_the_coupling_eV": 2.56, "r²SCAN_gap_with_the_coupling_eV": 2.53, "valence_top_at": "zone-boundary point k = (0, 1, 0)", "conduction_bottom_at": "zone-boundary point k = (0, 1, 0)", "valence_spin_splitting_meV": 0, "valence_spin_splitting_coefficient_α_eV_Å": 0.08, "conduction_spin_splitting_meV": 0, "conduction_spin_splitting_coefficient_α_eV_Å": 0.07}, "ground_state": {"method": "r²SCAN+rVV10", "program": "dft", "energy_above_hull_meV_per_atom": 0, "magnetic_order": "none"}, "notes_on_the_results": {"notes": ["Without the coupling, neither edge is a threefold level that lies clear of the other bands, so no split-off energy is given.", "Spins at the valence edge: the band's two branches lie within 1 meV of each other. Near the zone-boundary point k = (0, 1, 0) they part by 2αk, with a linear coefficient α of 0.08 eV Å along [0 1 0], under 0.05 along [1 0 0], and next to nothing at right angles to both. The spins circle round the point at right angles to k, in Rashba's pattern. Their component along any one axis makes up at most 84% of their squared length, with each direction of k weighted by its splitting squared. Rashba's pattern makes up 87% of the spins' squared length, with the same weights.", "Spins at the conduction edge: the band's two branches lie within 1 meV of each other. Near the zone-boundary point k = (0, 1, 0) they part by 2αk, with a linear coefficient α of 0.07 eV Å along [0 1 0] and next to nothing across it. The spins keep mostly to one axis, along [1 0 0]. Their component along it makes up 99% of their squared length, with each direction of k weighted by its splitting squared. Rashba's pattern makes up 62% of the spins' squared length, with the same weights."]}, "run_times": {"this_property": ["r²SCAN single point, 2 runs (14 atoms): 16 s (24 k-points) and 40 s (108 k-points) on 4 vCPUs (Intel Xeon).", "r²SCAN single point with band energies (14 atoms, 24 k-points, bands at 54 k-points): 8 s on 16 vCPUs (AMD EPYC).", "r²SCAN single point with band energies (14 atoms, 24 k-points, bands at 4 k-points): 32 s on 4 vCPUs (Intel Xeon).", "r²SCAN+SOC single point with band energies (14 atoms, 24 k-points, with a search for the band edges over many further k-points): 57 s on 16 vCPUs (AMD EPYC).", "Together these used 23 vCPU-minutes."]}}